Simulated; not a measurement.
{"material": "amorphous SiO₂/largely crystalline HfO₂ with an oxide layer of 75% Ge and 25% Ba", "family": "dipole layers between amorphous silica and largely crystalline hafnia", "design": {"dopant": "Ba", "codopant": "Ge", "share": 75}, "added_cations_1e14_per_cm2": {"Ba": 1.81, "Ge": 5.44}, "method": "Learned potentials made this structure. NEP89 quenched the two films, and PET-MAD relaxed them, and then, with every mass set to 25 u, melted the middle of the stack at 5000 K, held it at 3200 K for 4.5 ps, cooled it to 1400 K in 9 ps and then to 100 K, and relaxed it. r²SCAN at 500 eV (PAW, Γ point, dipole correction) then relaxed it for up to 12 steps, towards 0.12 eV/Å. Atoms tagged 0 stayed where the potentials put them, and those tagged 2 moved as one body. The undoped stacks' and crystalline oxides' values were calculated beforehand in the DFT code, with the same PAW files. A threshold shift is the vacuum step of a blank, which is the same stack with a layer of HfO₂, less this stack's.", "check_against_measurements": "This method missed its check: for six elements, differences between mean shifts were 0.32 V off, where 0.25 was allowed and predicting no change gives 0.44. That supports a large change's direction, and not its size. The other quantities are unchecked. No measured shift was compared for Ba. No measured shift was compared for Ge.", "limits": "There is no silicon channel, gate metal or fixed charge, and the layer was put at the interface by hand. The potentials have no explicit long-range electrostatics. PET-MAD's energies favour large dipoles more than r²SCAN's do, so it probably exaggerates differences between layers. The slab's free faces can set its gap. The melt's height is fixed by an assumed volume for each oxide, which the added thickness mostly repeats.", "note": "This is one small glass. Its step scatters from glass to glass by 0.6 to 1.2 V, depending on the layer, so only the mean of many is a prediction. A state's shares are as the DFT code divides it among the atoms, and another division would give other shares.", "zero_of_the_shifts": "The blank only adds HfO₂ to HfO₂, which should shift nothing, yet its vacuum step lies 0.26 ± 0.05 V from that of the stack with no layer, for an unknown cause. So the zero of these shifts is unsure by about that much, and those from the blank were mostly more negative than the measured ones.", "threshold_shift_of_all_cells_V": {"mean": -0.513, "standard_error": 0.077, "cells": 126, "mean_from_the_stack_with_no_layer": -0.243}, "r2SCAN": {"vacuum_step_hafnia_less_silica_eV": -1.113, "slab_gap_eV": 3.52, "highest_filled_state_shares": {"Si": 0.04, "O": 0.93, "Hf": 0.0, "Ge": 0.0, "Ba": 0.02}, "lowest_empty_state_shares": {"Si": 0.01, "O": 0.54, "Hf": 0.26, "Ge": 0.17, "Ba": 0.01}, "threshold_shift_V": -0.503, "largest_force_left_eV_per_angstrom": 0.118, "dopants": {"Ba": {"effective_coordination_number": 6.22, "oxygen_bond_angstrom": 2.71, "share_of_its_oxygens_on_Si": 0.62, "share_of_its_oxygens_on_Hf": 0.38}, "Ge": {"effective_coordination_number": 4.15, "oxygen_bond_angstrom": 1.767, "share_of_its_oxygens_on_Si": 0.26, "share_of_its_oxygens_on_Hf": 0.7}}, "Si_O_Si_bridges": 43, "oxygens_on_one_Si": 10, "O_O_bonds": 0}, "structure_from_the_learned_potentials": {"cell_angstrom": [10.5, 10.5, 29.0], "elements": "Si O Si O O O O O O Si O O O O Si Si O Si O Si O O O O Si O Si Si O O Si O O Si Si Si O O O Si O Si O O O Si Si Si Si O O O O O O O O O O O Si Si O O Si O O Si O O O O Hf O O O O O O O O O O O Hf Hf Hf O Hf O O O O O Hf Hf O O Hf O Hf O O O Hf O O O O Hf Hf O O Hf O O O O Hf Hf O O Hf Hf O O Hf O O Hf O O O Hf Hf O O O Hf O Hf O Hf O O O O O O Ge O O O Ge Ge O O Ba O O Ge Ge Ba O O Ge", "tags": "1110101011001010111000011000011000001001101011011110011011100010000111001111212221121112122211122121222212112221222121112112111221111221122122221111111111111111111111", "positions_angstrom": [[4.383, 9.937, 11.486], [0.535, 0.41, 10.25], [1.751, 9.853, 10.717], [9.895, 1.526, 6.152], [5.931, 2.761, 12.491], [2.95, 8.216, 5.43], [4.19, 9.47, 13.023], [3.954, 6.67, 8.855], [8.02, 1.134, 12.247], [7.21, 10.401, 11.52], [7.539, 0.433, 5.384], [5.524, 9.154, 5.355], [1.323, 9.242, 12.086], [8.316, 4.594, 7.796], [6.877, 8.078, 13.782], [4.426, 3.384, 8.678], [3.274, 2.543, 12.51], [7.232, 4.343, 8.945], [4.458, 4.832, 12.408], [0.412, 2.685, 6.695], [1.203, 8.597, 7.341], [1.874, 0.763, 8.319], [1.94, 2.366, 6.279], [7.269, 5.431, 10.207], [8.411, 4.451, 10.909], [10.326, 4.081, 6.13], [7.068, 9.426, 5.825], [8.041, 10.284, 8.425], [0.317, 2.795, 8.324], [4.736, 8.726, 10.404], [1.701, 2.86, 12.195], [9.375, 7.399, 7.375], [2.1, 6.208, 6.924], [9.219, 7.242, 5.758], [4.06, 9.236, 6.085], [2.875, 1.327, 7.129], [1.531, 2.751, 10.559], [3.12, 4.274, 8.35], [8.546, 5.795, 5.433], [7.436, 2.521, 12.923], [5.692, 0.375, 11.391], [1.636, 7.568, 6.152], [8.198, 7.756, 14.665], [5.764, 4.244, 8.325], [7.97, 3.201, 9.914], [4.551, 3.303, 11.889], [8.265, 1.59, 6.261], [3.837, 8.301, 9.104], [0.277, 6.47, 10.395], [4.547, 3.138, 10.278], [7.78, 10.113, 10.023], [0.289, 7.352, 5.225], [3.415, 0.221, 6.086], [9.793, 5.184, 10.584], [2.337, 8.752, 9.601], [9.588, 9.929, 8.089], [8.346, 3.838, 12.421], [3.122, 0.262, 10.916], [7.34, 9.138, 12.582], [7.849, 1.303, 7.839], [10.303, 8.498, 8.139], [2.657, 5.803, 8.399], [1.524, 5.918, 9.545], [7.112, 9.356, 7.457], [8.732, 4.411, 6.252], [4.313, 8.902, 7.636], [8.168, 8.371, 5.224], [1.022, 1.73, 9.386], [0.636, 2.062, 13.052], [10.27, 7.832, 9.65], [4.19, 2.051, 7.775], [7.878, 3.098, 5.759], [6.095, 1.67, 19.64], [2.076, 3.451, 16.025], [0.195, 8.56, 15.938], [10.497, 1.414, 15.712], [0.819, 4.253, 23.775], [4.403, 0.474, 20.095], [4.321, 4.254, 23.775], [0.82, 9.503, 23.776], [9.572, 1.844, 21.766], [1.137, 8.177, 19.424], [5.588, 0.845, 17.787], [7.82, 9.502, 23.775], [6.269, 1.918, 16.075], [2.56, 2.927, 19.739], [5.079, 7.513, 16.806], [4.322, 9.502, 23.775], [2.643, 6.69, 19.42], [6.071, 9.819, 21.956], [6.069, 1.846, 21.766], [9.572, 9.819, 21.955], [6.911, 7.753, 17.324], [7.508, 3.278, 19.58], [3.557, 4.588, 16.763], [2.57, 8.352, 23.346], [4.317, 7.062, 23.713], [0.803, 5.847, 20.101], [9.572, 3.102, 23.348], [2.921, 1.802, 18.149], [4.321, 5.687, 22.245], [7.823, 4.253, 23.776], [7.823, 7.06, 23.716], [4.322, 1.812, 23.723], [9.72, 6.933, 19.557], [2.57, 4.571, 21.957], [4.012, 8.193, 18.626], [2.382, 6.609, 17.136], [9.572, 4.566, 21.953], [6.071, 3.102, 23.349], [9.572, 8.351, 23.347], [7.844, 0.734, 20.133], [0.821, 7.06, 23.72], [4.322, 0.44, 22.25], [2.565, 7.098, 21.762], [2.743, 4.637, 18.665], [0.822, 1.812, 23.721], [8.282, 10.182, 16.117], [1.919, 1.477, 16.362], [8.675, 8.267, 16.593], [2.573, 1.85, 21.768], [2.898, 0.537, 15.018], [9.321, 2.189, 19.76], [2.571, 3.104, 23.35], [4.457, 5.967, 15.324], [4.937, 3.276, 16.301], [3.815, 10.21, 18.3], [6.072, 4.57, 21.958], [6.072, 7.095, 21.764], [6.048, 4.968, 19.519], [0.605, 3.086, 19.669], [9.402, 8.808, 18.626], [7.916, 5.955, 19.956], [7.822, 0.437, 22.248], [0.82, 5.689, 22.246], [4.849, 3.295, 19.685], [1.486, 4.435, 12.738], [7.821, 1.81, 23.718], [0.822, 0.439, 22.249], [5.7, 8.488, 14.86], [7.823, 5.686, 22.246], [9.574, 7.095, 21.764], [6.071, 8.352, 23.346], [2.572, 9.823, 21.959], [5.645, 0.691, 14.717], [4.372, 5.902, 20.223], [8.042, 2.329, 17.109], [0.716, 0.418, 20.203], [3.118, 6.979, 13.184], [4.622, 6.132, 13.536], [0.538, 6.839, 11.96], [5.23, 5.629, 17.796], [4.148, 9.341, 16.41], [4.384, 10.011, 14.705], [9.132, 1.04, 16.737], [9.938, 0.863, 18.259], [1.79, 10.164, 17.705], [10.216, 10.148, 13.525], [0.893, 6.124, 14.767], [6.193, 6.757, 13.087], [1.604, 6.142, 13.114], [0.868, 7.013, 16.334], [10.057, 3.811, 14.661], [7.626, 2.528, 14.518], [9.932, 6.504, 17.365], [0.473, 9.787, 18.897]]}, "structure_after_r2SCAN": {"cell_angstrom": [10.5, 10.5, 29.0], "elements": "Si O Si O O O O O O Si O O O O Si Si O Si O Si O O O O Si O Si Si O O Si O O Si Si Si O O O Si O Si O O O Si Si Si Si O O O O O O O O O O O Si Si O O Si O O Si O O O O Hf O O O O O O O O O O O Hf Hf Hf O Hf O O O O O Hf Hf O O Hf O Hf O O O Hf O O O O Hf Hf O O Hf O O O O Hf Hf O O Hf Hf O O Hf O O Hf O O O Hf Hf O O O Hf O Hf O Hf O O O O O O Ge O O O Ge Ge O O Ba O O Ge Ge Ba O O Ge", "tags": "1110101011001010111000011000011000001001101011011110011011100010000111001111212221121112122211122121222212112221222121112112111221111221122122221111111111111111111111", "positions_angstrom": [[4.531, 9.979, 11.378], [0.629, 0.451, 10.314], [1.888, 9.901, 10.713], [9.895, 1.526, 6.152], [6.067, 2.794, 12.526], [2.95, 8.216, 5.43], [4.395, 9.47, 12.903], [3.954, 6.67, 8.855], [8.176, 1.267, 12.082], [7.339, 10.501, 11.47], [7.539, 0.433, 5.384], [5.524, 9.154, 5.355], [1.566, 9.292, 12.111], [8.316, 4.594, 7.796], [7.198, 8.094, 13.601], [4.426, 3.384, 8.678], [3.418, 2.646, 12.481], [7.22, 4.392, 8.934], [4.722, 4.904, 12.141], [0.412, 2.685, 6.695], [1.203, 8.597, 7.341], [1.874, 0.763, 8.319], [1.94, 2.366, 6.279], [7.287, 5.536, 10.136], [8.425, 4.581, 10.86], [10.326, 4.081, 6.13], [7.068, 9.426, 5.825], [8.041, 10.284, 8.425], [0.317, 2.795, 8.324], [4.853, 8.758, 10.318], [1.874, 2.99, 12.068], [9.375, 7.399, 7.375], [2.1, 6.208, 6.924], [9.219, 7.242, 5.758], [4.06, 9.236, 6.085], [2.875, 1.327, 7.129], [1.713, 2.788, 10.446], [3.12, 4.274, 8.35], [8.546, 5.795, 5.433], [7.619, 2.619, 12.826], [5.817, 0.447, 11.322], [1.636, 7.568, 6.152], [8.544, 7.734, 14.425], [5.764, 4.244, 8.325], [7.962, 3.288, 9.934], [4.721, 3.324, 11.83], [8.265, 1.59, 6.261], [3.881, 8.297, 9.093], [0.311, 6.54, 10.378], [4.663, 3.052, 10.24], [7.853, 10.105, 10.0], [0.289, 7.352, 5.225], [3.415, 0.221, 6.086], [9.814, 5.282, 10.547], [2.397, 8.767, 9.607], [9.588, 9.929, 8.089], [8.414, 4.007, 12.376], [3.266, 0.31, 10.83], [7.591, 9.256, 12.498], [7.849, 1.303, 7.839], [10.303, 8.498, 8.139], [2.657, 5.803, 8.399], [1.536, 5.95, 9.535], [7.112, 9.356, 7.457], [8.732, 4.411, 6.252], [4.313, 8.902, 7.636], [8.168, 8.371, 5.224], [1.065, 1.749, 9.377], [0.762, 2.248, 12.906], [10.288, 7.896, 9.657], [4.19, 2.051, 7.775], [7.878, 3.098, 5.759], [6.594, 1.763, 19.277], [2.38, 3.574, 15.774], [0.576, 8.676, 15.648], [10.78, 1.576, 15.471], [1.332, 4.352, 23.416], [4.887, 0.608, 19.768], [4.833, 4.353, 23.416], [1.333, 9.602, 23.416], [10.085, 1.943, 21.407], [1.571, 8.258, 19.076], [5.955, 0.874, 17.474], [8.333, 9.6, 23.416], [6.578, 1.956, 15.819], [3.047, 3.009, 19.415], [5.472, 7.591, 16.539], [4.834, 9.601, 23.416], [3.116, 6.782, 19.11], [6.584, 9.918, 21.596], [6.582, 1.945, 21.407], [10.084, 9.918, 21.596], [7.302, 7.849, 17.092], [7.996, 3.42, 19.312], [3.918, 4.674, 16.432], [3.082, 8.451, 22.987], [4.83, 7.161, 23.354], [1.284, 5.935, 19.763], [10.084, 3.201, 22.989], [3.348, 1.888, 17.82], [4.834, 5.786, 21.886], [8.335, 4.352, 23.417], [8.336, 7.16, 23.357], [4.835, 1.911, 23.363], [10.2, 7.036, 19.242], [3.083, 4.67, 21.598], [4.452, 8.297, 18.355], [2.806, 6.738, 16.879], [10.084, 4.665, 21.594], [6.584, 3.201, 22.99], [10.084, 8.45, 22.987], [8.348, 0.852, 19.779], [1.333, 7.159, 23.36], [4.835, 0.539, 21.891], [3.078, 7.197, 21.402], [3.213, 4.726, 18.36], [1.334, 1.91, 23.362], [8.68, 10.224, 15.841], [2.227, 1.601, 16.104], [9.054, 8.314, 16.333], [3.085, 1.948, 21.408], [3.277, 0.726, 14.786], [9.772, 2.354, 19.433], [3.083, 3.203, 22.991], [4.737, 6.061, 15.0], [5.264, 3.333, 15.954], [4.2, 10.308, 18.02], [6.585, 4.669, 21.598], [6.584, 7.194, 21.404], [6.53, 5.083, 19.159], [1.091, 3.171, 19.32], [9.832, 8.913, 18.317], [8.408, 6.058, 19.611], [8.335, 0.536, 21.889], [1.333, 5.788, 21.886], [5.36, 3.387, 19.29], [1.708, 4.587, 12.483], [8.333, 1.91, 23.358], [1.335, 0.538, 21.89], [6.052, 8.499, 14.676], [8.336, 5.785, 21.887], [10.087, 7.194, 21.404], [6.583, 8.451, 22.986], [3.084, 9.922, 21.599], [6.028, 0.688, 14.465], [4.868, 5.991, 19.87], [8.305, 2.294, 16.988], [1.308, 0.479, 19.859], [3.412, 7.066, 12.786], [4.9, 6.232, 13.231], [0.617, 6.938, 11.918], [5.664, 5.693, 17.425], [4.452, 9.403, 16.144], [4.676, 10.112, 14.508], [9.466, 1.096, 16.512], [10.398, 0.975, 17.974], [2.184, 10.256, 17.355], [10.349, 10.321, 13.336], [1.338, 6.206, 14.582], [6.494, 6.831, 12.824], [1.877, 6.281, 12.891], [1.296, 7.165, 16.084], [10.31, 4.015, 14.515], [7.98, 2.567, 14.387], [10.354, 6.592, 17.064], [0.908, 9.878, 18.571]]}, "run_times": ["melt and quench of 2 cells with the learned potential PET-MAD, 64 runs (166 atoms): 2,185 to 6,612 s each on 4 vCPUs (AMD EPYC, Intel Xeon).", "r²SCAN relaxation, 128 runs (166 atoms): 106 to 1,053 s each on 16 vCPUs (AMD EPYC, Intel Xeon).", "HSE06 single point, 4 runs (166 atoms): 388 to 528 s each on 16 vCPUs (AMD EPYC)."]}